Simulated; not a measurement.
{"formula": "Na2LuMoO4(PO4)", "space_group": "Ibca", "property": "point defect", "of": {"defect": "Ho on Na's site"}, "method": {"name": "HSE06 supercell at one k-point, with the atoms held where r²SCAN left them after a search in PBEsol, and corrected for its size, with the 4f electrons of Ho held in the core, as many as Ho³⁺ has", "program": "VASP 6.6.1, with our DFT code for the band gap and the permittivities, and pydefect 0.10.1 for the correction", "known_error": "This sort of defect wasn't checked systematically, but donors' levels deeper than 0.1 eV were 0.3 eV from measured ones on average, and anion vacancies' 0.5 eV; any level at which the 4f shell of Ho gains or loses an electron is missing, and so is any charge that needs one."}, "notes": ["Charges from +2 to −2 were calculated, in a supercell of 104 atoms whose images lie 11.3 Å apart. There, at one mean-value k-point, away from Γ, VASP relaxed 24 defect structures with PBEsol, and then, with r²SCAN, the best at each charge that the defect held. A relaxation stops, often at its first step in the second functional, once it is predicted to gain under 4 meV more in the first or 8 meV in the second, and that gain is counted. One that runs out of steps may have up to 50 meV left. The size correction (after Kumagai and Oba) uses a static permittivity of 6 to 26 by axis.", "Each charge's spin was chosen at a k-point that splits degenerate levels, and in PBEsol unless another came close there, so a higher one may be the true one. Only the nearest neighbours are listed, so longer bonds may be left out.", "In such a compound of Mo, HSE06's gap may be too wide as well as too narrow, and the levels' depths err with it.", "The remaining notes are on the crystal's structure and ground state.", "In a wide-gap oxide of Ti, V, Nb, Ta, Mo or W, the gap in r²SCAN is typically 0 to 15% below the measured edge of absorption, by our tests."], "caution": "Some of these results are doubtful; see the notes after them.", "values": {"host_band_gap_eV": 5.71, "stable_charges": null, "transition_levels": [{"charges": "+2/+1", "above_valence_band_eV": 4.22, "below_conduction_band_eV": 1.5}, {"charges": "+1/0", "above_valence_band_eV": 4.78, "below_conduction_band_eV": 0.93}, {"charges": "0/-1", "above_valence_band_eV": null, "below_conduction_band_eV": null}]}, "structure": {"cell": {"a": 6.772, "b": 11.962, "c": 17.936}, "sites": [["Na", "16f", 0.0077, 0.0588, 0.1536], ["Lu", "8d", 0.25, 0.3207, 0], ["Mo", "8e", 0, 0.25, 0.3239], ["P", "8d", 0.25, 0.0676, 0], ["O", "16f", 0.0387, 0.1296, 0.7701], ["O", "16f", 0.0728, 0.1482, 0.0069], ["O", "16f", 0.214, 0.2278, 0.3802], ["O", "16f", 0.2402, 0.009, 0.5684]], "relaxed_in": "r²SCAN", "starting_structure": "a calculated one from the Materials Project"}, "ground_state": {"method": "r²SCAN", "program": "our DFT code", "energy_above_hull_meV_per_atom": 19, "magnetic_order": "none"}, "notes_on_the_results": {"notes": ["VASP then ran HSE06 on five of the defect's structures and on the perfect cell, with the atoms held. Those are the states that were stable in r²SCAN or might become so, and the hybrid hasn't tested any other charge. The valence-band top is the perfect cell's highest level, moved by r²SCAN's step from its k-point to the true top, and the gap of 5.7 eV is HSE06's by our DFT code.", "The study in r²SCAN has these doubts. At a charge of −2 the last electron lies on the host, is repelled by the defect, and is bound by less than the conduction-band bottom moves from r²SCAN to HSE06, so that charge isn't counted. At a charge of −1, but for the move of the conduction-band bottom to HSE06's, electrons are bound hardly more deeply than in the perfect crystal, if at all, and may lie on the host. So that charge isn't counted. Whether a charge more negative than 0 is stable isn't known, since that turns on an energy that this method can't give. The hybrid ran only on its structures, so a level beside a charge of −1 isn't settled here either.", "A charge of −2 isn't counted, since in r²SCAN the last carrier at −2 lies on the host, and is repelled by the defect.", "As the Fermi level rises through the gap, the defect's charge seems to go from +2 to +1, then 0, then −1, then −2. (+2/+1) lies 4.22 eV above the valence-band top and 1.50 eV below the conduction-band bottom. (+1/0) lies 4.78 eV above the valence-band top and 0.93 eV below the conduction-band bottom. (0/−1) isn't settled, and came out 4.97 eV above the valence-band top and 0.74 eV below the conduction-band bottom. (−1/−2) isn't settled, and came out 5.43 eV above the valence-band top and 0.28 eV below the conduction-band bottom.", "Counting from the valence-band top, the study from r²SCAN's energies, in the same gap, has (+2/+1) at 4.28 eV; (+1/0) at 4.84 eV; (0/−1) at 5.01 eV; (−1/−2) at 5.41 eV. Not all of that study's levels are settled.", "At a charge of +2, it has 7 O at 2.19 to 2.55 Å, where Na had 4 O at 2.28 to 2.66 Å, and lies 0.5 Å off the site, and 2 O atoms have moved 0.9 to 1.0 Å towards the defect's site. At a charge of +1, with one unpaired electron and 84% of the atoms' spin on one Mo, it has 8 O at 2.22 to 2.66 Å, where Na had 4 O at 2.28 to 2.66 Å, and lies 0.6 Å off the site, and 3 O atoms have moved 0.9 to 1.0 Å towards the defect's site. At a charge of 0, with two unpaired electrons and 84% of the atoms' spin on two Mo, it has 8 O at 2.22 to 2.68 Å, where Na had 5 O at 2.28 to 2.87 Å, and lies 0.6 Å off the site, and 3 O atoms have moved 0.9 to 1.0 Å towards the defect's site. At a charge of −1, with one unpaired electron and 84% of the atoms' spin on three Mo, it has 7 O at 2.19 to 2.56 Å, where Na had 4 O at 2.28 to 2.66 Å, and lies 0.5 Å off the site, and 3 O atoms have moved 0.8 Å towards the defect's site. At a charge of −2, with two unpaired electrons and 83% of the atoms' spin on two Mo, it has 7 O at 2.21 to 2.64 Å, where Na had 4 O at 2.28 to 2.66 Å, and lies 0.6 Å off the site, and 2 O atoms have moved 0.8 to 1.0 Å towards the defect's site.", "The 4f electrons of Ho are held in the core, so any band edge, level or trapping that they would bring is left out. That near the conduction-band bottom, and at so high a charge, (−1/−2) may not lie in the gap at all, given the error of the correction for the cell's size.", "In r²SCAN another spin lay about as low at a charge of −1. The hybrid wasn't run with that spin, so such a charge may be more stable than it seems here."]}, "run_times": {"this_property": ["Our DFT code, r²SCAN single point (52 atoms, 16 k-points): 37 s on 4 vCPUs (Intel Xeon).", "Our DFT code, HSE06 single point with band energies (52 atoms, 16 k-points, bands at 2 k-points): 4.6 min on 32 vCPUs (Intel Xeon).", "Our DFT code, r²SCAN single point with band energies (52 atoms, 45 k-points, bands at 4 k-points): 22 s on 16 vCPUs (Intel Xeon).", "Our DFT code, r²SCAN DFPT Γ-point phonons, permittivity and Born charges with their ground state (52 atoms, 16 k-points, further k-points of its own for the field's response): 9.2 min on 16 vCPUs (Intel Xeon).", "pydefect, finite-size charge corrections, 27 runs: 2 to 4 s each on 4 vCPUs, summing to 72 s.", "Its runs, timed or not, include those on the perfect crystal, and the semilocal search for the defect's structures."]}}